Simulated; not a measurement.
{"formula": "Sr5CaO6", "space_group": "C2/m", "property": "band gap", "method": {"name": "HSE06, without phonons or spin–orbit coupling, but for the values that name the coupling", "program": "dft", "known_error": "In our tests on four oxides of alkali or alkaline-earth metals to which it gave over 4 eV, HSE06 was 1.0 to 1.7 eV narrower than the measured band gap."}, "notes": ["Coordinates of k are in the reciprocal axes of the conventional cell.", "In hindsight, the tests on four oxides probably overstate HSE06's error by about a fifth, since for Li₂O and CaO they set its indirect gap against a measured one that is probably direct. With its direct gaps for those two, HSE06 is about 0.8 to 1.35 eV too narrow."], "values": {"band_gap_eV": 4.84, "gap_type": "indirect", "valence_top_at": "Γ", "conduction_bottom_at": "zone-boundary point k = (0, 1, 0)", "least_direct_gap_eV": 4.95, "least_direct_gap_at": "zone-boundary point k = (0.5, 0.5, −0.5)", "band_gap_with_spin_orbit_eV": 4.82}, "structure": {"cell": {"a": 6.251, "b": 10.827, "c": 6.246, "beta": 109.48}, "sites": [["Sr", "2a", 0, 0, 0], ["Sr", "4g", 0, 0.3348, 0], ["Sr", "4h", 0, 0.1668, 0.5], ["Ca", "2d", 0, 0.5, 0.5], ["O", "4i", 0.2582, 0, 0.744], ["O", "8j", 0.2436, 0.3383, 0.7456]], "relaxed_in": "r²SCAN", "starting_structure": "a calculated one from the Alexandria database"}, "ground_state": {"method": "r²SCAN", "program": "dft", "energy_above_hull_meV_per_atom": 17, "band_gap_eV": 3.83, "magnetic_order": "none"}, "notes_on_the_results": {"notes": ["The gap with spin–orbit coupling is HSE06's, less the 0.02 eV that the coupling takes from the gap in r²SCAN on this structure."]}, "run_times": {"this_property": ["HSE06 single point with band energies (12 atoms, 3×3×3 k-mesh, bands at 3 k-points): 26 s on 16 vCPUs (AMD EPYC).", "r²SCAN+SOC single point with band energies (12 atoms, 60 k-points, with a search for the band edges): 2.3 min on 16 vCPUs (AMD EPYC).", "Together these used 44 vCPU-minutes.", "Of these, the runs added for a study of the band edges with spin–orbit coupling used 37 vCPU-minutes."]}}